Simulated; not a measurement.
{"formula": "CaAl4S7", "space_group": "Pmn2_1", "property": "point defect", "of": {"defect": "Al on Ca's site"}, "method": {"name": "DD-RSH-CAM supercell at one k-point, with the atoms held where r²SCAN left them after a search in PBEsol, and corrected for its size", "program": "VASP 6.6.1, with our DFT code for the band gap and the permittivities, and pydefect 0.10.1 for the correction"}, "notes": ["Charges from +1 to −1 were calculated, in a supercell of 96 atoms whose images lie 12.5 Å apart. There, at one mean-value k-point, away from Γ, VASP relaxed eleven defect structures with PBEsol, and then, with r²SCAN, the best at each charge that the defect held. A relaxation stops, often at its first step in the second functional, once it is predicted to gain under 4 meV more in the first or 8 meV in the second, and that gain is counted. One that runs out of steps may have up to 50 meV left. The size correction (after Kumagai and Oba) uses a static permittivity of 6.9 to 8.2 by axis.", "Only the nearest neighbours are listed, so longer bonds may be left out.", "The remaining notes are on the crystal's structure and ground state.", "The gap in r²SCAN is typically 20 to 30% too narrow, by our tests."], "values": {"host_band_gap_eV": 5.49, "stable_charges": [1, 0, -1], "transition_levels": [{"charges": "+1/0", "above_valence_band_eV": 2.8, "below_conduction_band_eV": 2.7}, {"charges": "0/-1", "above_valence_band_eV": 3.56, "below_conduction_band_eV": 1.94}]}, "structure": {"cell": {"a": 15.119, "b": 6.263, "c": 6.065}, "sites": [["Ca", "2a", 0, 0.0793, 0], ["Al", "4b", 0.1203, 0.6522, 0.2228], ["Al", "4b", 0.2493, 0.8352, 0.7341], ["S", "2a", 0, 0.812, 0.3603], ["S", "4b", 0.1184, 0.7286, 0.8612], ["S", "4b", 0.1191, 0.3064, 0.3114], ["S", "4b", 0.2448, 0.8176, 0.3543]], "relaxed_in": "r²SCAN", "starting_structure": "a guess, made by putting other elements into another crystal's structure, and relaxing or resizing it with learned potentials"}, "ground_state": {"method": "r²SCAN", "program": "our DFT code", "energy_above_hull_meV_per_atom": 53, "magnetic_order": "none"}, "notes_on_the_results": {"notes": ["VASP then ran DD-RSH-CAM on three of the defect's structures and on the perfect cell, with the atoms held. Those are the states that were stable in r²SCAN or might become so, and the hybrid hasn't tested any other charge. The valence-band top is the perfect cell's highest level, moved by r²SCAN's step from its k-point to the true top, and the gap of 5.5 eV is DD-RSH-CAM's by our DFT code. DD-RSH-CAM's share of exact exchange falls from 100% at short range to 24% at long range, which is the inverse of the crystal's electronic permittivity, and is half way between at 0.4 Å.", "As the Fermi level rises through the gap, the defect's charge goes from +1 to 0, then −1. (+1/0) lies 2.80 eV above the valence-band top and 2.70 eV below the conduction-band bottom. (0/−1) lies 3.56 eV above the valence-band top and 1.94 eV below the conduction-band bottom.", "Counting from the valence-band top, the study from r²SCAN's energies, in HSE06's gap of 4.5 eV, has (+1/0) at 2.15 eV; (0/−1) at 3.16 eV. That puts (+1/0) 2.37 eV and (0/−1) 1.36 eV below HSE06's conduction-band bottom.", "At a charge of +1, it has 5 S at 2.25 to 2.61 Å, where Ca had 5 S at 2.75 to 2.97 Å, and lies 0.8 Å off the site. At a charge of 0, with one unpaired electron and 58% of the atoms' spin on one Al, it has 3 S at 2.34 to 2.41 Å, where Ca had 5 S at 2.75 to 2.97 Å (of which 2 S are now 3.94 Å away), and lies 1.1 Å off the site. At a charge of −1, it has 4 S at 2.66 to 3.22 Å, where Ca had 5 S at 2.75 to 2.97 Å (of which 1 S is now 3.32 Å away)."], "on_the_method": {"known_error": "This sort of defect wasn't checked systematically, but donors' levels deeper than 0.1 eV were 0.4 eV from measured ones on average, and anion vacancies' 0.2 eV."}}, "run_times": {"this_property": ["Our DFT code, r²SCAN DFPT permittivity and Born charges with their ground state (24 atoms, 18 k-points, further k-points of its own for the field's response): 35 s on 16 vCPUs (Intel Xeon).", "Our DFT code, RPA@r²SCAN dielectric matrix at one q-point with its ground state (24 atoms, 2 k-points, 2,396 empty bands, 100 eV screening cutoff): 3.9 min on 16 vCPUs (Intel Xeon).", "Our DFT code, DD-RSH-CAM single point (24 atoms, 12 k-points): 2.0 min on 16 vCPUs (Intel Xeon).", "Our DFT code, DD-RSH-CAM's screened stand-in single point with band energies (24 atoms, 12 k-points, bands at 5 k-points): 4.5 min on 16 vCPUs (Intel Xeon).", "Our DFT code, r²SCAN single point (24 atoms, 18 k-points): 22 s on 4 vCPUs (AMD EPYC).", "Our DFT code, HSE06 single point with band energies (24 atoms, 12 k-points, bands at 5 k-points): 2.7 min on 16 vCPUs (AMD EPYC).", "Our DFT code, r²SCAN single point with band energies (24 atoms, 36 k-points, bands at 4 k-points): 35 s on 4 vCPUs (AMD EPYC).", "Our DFT code, r²SCAN DFPT Γ-point phonons, permittivity and Born charges with their ground state (24 atoms, 18 k-points, further k-points of its own for the field's response): 76 s on 16 vCPUs (AMD EPYC).", "pydefect, finite-size charge corrections, 12 runs: 2 to 3 s each on 4 vCPUs (AMD EPYC), summing to 31 s.", "Its runs, timed or not, include those on the perfect crystal, and the semilocal search for the defect's structures."]}}